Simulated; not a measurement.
{"formula": "CsRbCu2Se2", "space_group": "P2_1/m", "property": "spin–orbit splittings at the band edges", "method": {"name": "r²SCAN with spin–orbit coupling", "program": "dft", "known_error": "In our tests on 11 semiconductors with no atom heavier than tellurium, r²SCAN's split-off energies were typically 5% under the measured ones (in Carrier and Wei, arXiv:cond-mat/0403409), while its gaps are usually too narrow, and its spin splittings have had only one test against measurement (Sakano et al., arXiv:1205.3005)."}, "notes": ["The bands, and so the gap, were made self-consistent with spin–orbit coupling, with no atom moved.", "The crystal has an inversion, which with time reversal keeps every level twofold, so no band's spins are split.", "Coordinates of k are in the reciprocal axes of the conventional cell.", "The remaining notes are on the crystal's structure and ground state.", "r²SCAN+rVV10 puts Cu's and Ag's filled d levels too high, so such a compound's gap is typically 0.6 to 1.1 eV too narrow, and can close."], "values": {"r²SCAN_gap_without_the_coupling_eV": 1.77, "r²SCAN_gap_with_the_coupling_eV": 1.75, "valence_top_at": "zone-boundary point k = (0.5, 0, 0)", "conduction_bottom_at": "Γ", "valence_spin_splitting_meV": 0, "valence_spin_splitting_coefficient_α_eV_Å": 0, "conduction_spin_splitting_meV": 0, "conduction_spin_splitting_coefficient_α_eV_Å": 0}, "structure": {"cell": {"a": 7.997, "b": 5.043, "c": 10.554, "beta": 109.02}, "sites": [["Cs", "2e", 0.2179, 0.25, 0.4301], ["Rb", "2e", 0.2078, 0.25, 0.9277], ["Cu", "4f", 0.4967, 0.5, 0.2372], ["Se", "2e", 0.7457, 0.25, 0.3002], ["Se", "2e", 0.7524, 0.25, 0.823]], "relaxed_in": "r²SCAN+rVV10", "starting_structure": "a calculated one from the Alexandria database"}, "ground_state": {"method": "r²SCAN+rVV10", "program": "dft", "energy_above_hull_meV_per_atom": 1, "magnetic_order": "none"}, "notes_on_the_results": {"notes": ["Without the coupling, the valence edge at the zone-boundary point k = (0.5, 0, 0) has three levels within 278 meV. With it, the second pair of levels there lies 134 meV lower than the first, and the third 306 meV lower. The closest fit to one threefold level has a split-off energy of 111 meV. That doesn't count as a value, since unrelated levels can fit an energy so far under their spread by chance.", "Without the coupling, the conduction edge isn't a threefold level that lies clear of the other bands, so it gets no split-off energy."]}, "run_times": {"this_property": ["r²SCAN single point, 2 runs (12 atoms): 18 s (32 k-points) and 28 s (96 k-points) on 4 vCPUs (Intel Xeon).", "r²SCAN single point with band energies, 2 runs (12 atoms, 32 k-points): 9 s (bands at 39 k-points) and 10 s (bands at 80 k-points) on 16 vCPUs (AMD EPYC).", "r²SCAN+SOC single point with band energies (12 atoms, 32 k-points, with a search for the band edges over many further k-points): 23 s on 16 vCPUs (AMD EPYC).", "Together these used 14 vCPU-minutes."]}}